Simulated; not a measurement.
{"reaction": "[WOF₂(OH)₂]⁻ + H₂O + e⁻ ⇌ [WF₂(OH)₄]²⁻", "what": "Reduction of W(V) with 2 × fluoride, at a net charge of −1, to W(IV), with no proton", "ligand": {"name": "fluoride", "as_a_neutral_molecule": "HF", "SMILES_without_its_movable_protons,_and_with_its_donors_numbered": "[F-:1]"}, "about": "An equilibrium in water at 25 °C and infinite dilution, of the sort that decides what wet etches, cleans and polishes dissolve and keep in solution. A complex here has one central atom, and is given in its lowest form found, with whatever number of bound waters that has. Ions and ligands are crossed to fill series, so many of these species would really precipitate, polymerise or react further, or form too slowly to be seen, and none of that is considered.", "series": ["Reduction of M(V) with 2 × fluoride, at a net charge of −1, to M(IV), with no proton", "Reduction of W(V) with 2 × L, at a net charge of −1, to W(IV), with no proton", "Reduction of W(V) with n × fluoride, at a net charge of −1, to W(IV), with no proton", "Reduction of W(V) with 2 × fluoride, at a net charge of q, to W(IV), with no proton"], "method": {"solvent": "There are two models of the water, both inside a continuum. The fuller one gives each solute 12 explicit outer waters, beyond any that are bound to its centre. The other has no outer waters. The continuum has no hydrogen bonds, and hydrates small or highly charged ions too weakly, so without outer waters a reaction that neutralises charge is often too favourable by many powers of ten.", "structures": "The learned potential OrbMol-v2, with a cheap continuum and corrections from DFT, searched the number of bound waters, the donors, the protons' places, the shape and the conformation. The lowest forms were then relaxed in B3LYP-D4 by PySCF, in C-PCM water with SMD's radii, with def2-SVP on H to F, def2-TZVP on heavier atoms (less the main groups' f functions), and diffuse functions on N, chalcogens and halogens. They were ranked by their free energy in ωB97M-V, the main method, less 8 kJ/mol for each bound water, which is our estimate of its gain from outer waters. The lowest was given outer waters, as were any close second and any likely form with one or two more bound waters, which may last only among outer ones. The lowest of those was then taken, by that method and the potential's vibrations, or by DFT's own where those were in doubt. It's used in every method. The model with no outer waters uses the form from which that cluster was begun, which needn't be its own lowest. Except under its clusters, a species is described below as it is with no outer waters.", "outer_waters": "The learned potential searched about 250 arrangements of the outer waters on that form, and B3LYP-D4 relaxed the whole of the likeliest cluster in which the solute keeps its protons and ligands. Its vibrations are from one-sided differences of DFT's forces, less the potential's estimate of their anharmonic error. A solute X has the chemical potential of X(H₂O)₁₂, less that of (H₂O)₁₂ at a twelfth of the liquid's concentration. One minimum so stands for the liquid's many arrangements. Bound waters may come off as it relaxes, which leaves more than 12 outer ones, and those further ones are subtracted at water's own chemical potential. The solute's conformation isn't searched again among the waters, so it may keep an inner hydrogen bond that they would really open. A free ligand, or an ion with only water's ligands, usually has the mean of two or three independent searches. Any CCSD(T) value with outer waters is ωB97M-V's, plus what CCSD(T) changes in the reaction without them, in which each proton is for this counted as H₃O⁺ less H₂O. There is none if a species has another form among the waters.", "free_energies": "All methods share the terms for nuclear motion: a rigid rotor with B3LYP-D4's unscaled harmonic vibrations, from differences of its forces, with Grimme's free-rotor entropy for modes under about 100 cm⁻¹. Small imaginary wavenumbers, which waters' nearly free turns often give, count as real. The terms include the spin's multiplicity and the symmetry number, which for a complex and its clusters is that of its donors on the nearest ideal polyhedron, halved if it's chiral and its ligand isn't. A linear complex has the whole molecule's, if that is larger. Other forms, conformers and orbital degeneracy aren't counted. Solutes are at 1 mol/L, and water is the pure liquid.", "stand_ins": "So it searched again, with a closed-shell element standing in for the centre, for the forms and outer waters of [WOF₂(OH)₂]⁻, and for the forms and outer waters of [WF₂(OH)₄]²⁻. DFT relaxed both results with the real element, and the second was taken if it was clearly lower or a new form.", "energies": "Final energies are single points by PySCF, in the def2-TZVPD basis with density fitting, in SMD's continuum of water at 25 °C, with SMD18's radii for Br and I and at least 2 Å for each metal. Elements past Kr have def2's scalar-relativistic core potentials, and there is no other relativity, no spin–orbit coupling and no counterpoise correction. The second continuum is C-PCM, with 1.2 times the van der Waals radii (1.32 Å for H, and at least 2.4 Å for metals) and no surface tensions. The values in a vacuum are on the same structures. There most ions with two or more negative charges don't bind their last electrons, which only the basis holds in. Open shells are unrestricted. Several fillings of the centre's open shell were tried where its levels lie close.", "water": "With outer waters, a water molecule's chemical potential is the step from (H₂O)₁₂ to (H₂O)₁₃, by the means of about 16 searches of each. Without them, it's that of one molecule in the continuum, at 55.34 mol/L.", "protons": "With outer waters, the proton's chemical potential is calculated, as the step from (H₂O)₁₂ to H⁺(H₂O)₁₂. Without them it isn't calculated: its hydration free energy is −1112.5 kJ/mol, which Tissandier and colleagues derived from measurements (as given by Kelly, Cramer and Truhlar, J. Phys. Chem. B 111, 408).", "electrons": "The electron is at the standard hydrogen electrode, with H₂ gas at 1 bar calculated in the same method.", "properties": "Charges, spins and Wiberg's bond orders are of ωB97M-V's orbitals in SMD, in intrinsic atomic orbitals that are built on the free atoms' Hartree–Fock orbitals. The frontier levels are that calculation's too, where the lowest empty one is often a diffuse state, and the dipole is about the centre of mass.", "tests": "Of 464 species that were searched again with twice the starts, 13 came out over 14 kJ/mol lower with outer waters, which is 2.5 powers of ten in a constant, and 13 as much higher. The largest fall was 25 kJ/mol. Of 925 searches of outer waters on ions that had several, 1 ended over 25 kJ/mol above their middle one, or the lower of two. Such a stray is left out, but wouldn't be noticed in a complex with a ligand, which nearly always has only one. In 189 reactions with no outer waters, ωB97M-V/def2-QZVPPD was 2.9 kJ/mol from the main method on average (4.2% of their free energies' mean size). In 189 reactions with no outer waters, ωB97M-V by Psi4 was 0.9 kJ/mol from the main method on average (1.3% of their free energies' mean size).", "runs": "The runs below include those on rival forms, whose warnings needn't apply to the forms that are used."}, "results": [{"model": "with 12 outer waters", "equation": "[WOF₂(OH)₂]⁻ + H₂O + e⁻ ⇌ [WF₂(OH)₄]²⁻", "known_error": "Against 76 potentials that were measured, or follow from measured constants, ωB97M-V's values with 12 outer waters were 0.20 V off on average (34% of their mean size), with a mean error of +0.12. The other methods' average misses were: PBE0-D3(BJ) 0.19, r²SCAN-D4 0.31, CCSD(T) 0.08 (on 12). Between like-charged cases that differ only in the ion or the ligand, the 104 changes were off by 35% of their measured mean size, and 96% of the 83 of 0.2 V or more had the right sign. Within one oxidation state, the 46 changes were off by 14% of their measured mean size, and 100% of the 35 of 0.2 V or more had the right sign. The check of ωB97M-V, whose marks were 0.3 V, 50% and 85%, was passed. For the 4 with this case's charges, the mean error was +0.44. Too few have this ion or this ligand to give an error for those.", "scatter": "Independent searches of one solute's outer waters scatter by about 6 kJ/mol, which here is a standard deviation of about 0.08 in the value.", "standard potential against the hydrogen electrode, in V": {"ωB97M-V": -1.13, "PBE0-D3(BJ)": -1.25, "r²SCAN-D4": -1.38}, "agreement": "The 3 methods agree in sign, and span 0.25, or 22% of ωB97M-V's value. They share the structures and the model of the water, whose errors aren't in that spread."}, {"model": "with no outer waters", "equation": "[WOF₂(OH)₂]⁻ + H₂O + e⁻ ⇌ [WF₂(OH)₄]²⁻", "known_error": "Against 76 potentials that were measured, or follow from measured constants, ωB97M-V's values with no outer waters were 0.47 V off on average (83% of their mean size), with a mean error of +0.43. The other methods' average misses were: PBE0-D3(BJ) 0.36, r²SCAN-D4 0.27, LC-ωPBE-D3(BJ) 0.44, CCSD(T) 0.29 (on 12). Between like-charged cases that differ only in the ion or the ligand, the 104 changes were off by 29% of their measured mean size, and 99% of the 83 of 0.2 V or more had the right sign. Within one oxidation state, the 46 changes were off by 18% of their measured mean size, and 100% of the 35 of 0.2 V or more had the right sign. The check of ωB97M-V, whose marks were 0.3 V, 50% and 85%, was missed. For the 4 with this case's charges, the mean error was +0.18. Too few have this ion or this ligand to give an error for those.", "standard potential against the hydrogen electrode, in V": {"ωB97M-V": -1.56, "PBE0-D3(BJ)": -1.87, "r²SCAN-D4": -1.97, "LC-ωPBE-D3(BJ)": -1.68}, "agreement": "The 4 methods agree in sign, and span 0.41, or 26% of ωB97M-V's value. They share the structures and the model of the water, whose errors aren't in that spread.", "in_another_continuum": {"ωB97M-V in C-PCM": -1.68}}], "free_energy's_parts_kJ_per_mol, with H₂ as the reductant": {"ωB97M-V energy in a vacuum": 1881.7, "ωB97M-V SMD solvation": -620.5, "the protons' cited hydration": -1112.5, "B3LYP-D4 nuclear motion, with spin and symmetry": 1.8, "total with no outer waters": 150.5, "ωB97M-V change to the model with outer waters": -41.3, "total with 12 outer waters": 109.2}, "species": [{"species": "[WOF₂(OH)₂]⁻", "spin": "doublet", "spins_tried": ["doublet"], "ωB97M-V_⟨S²⟩": 0.754, "coordination_number": 5, "shape": "distorted trigonal bipyramidal", "opposite_each_other": ["F and F"], "bonds_to_the_centre": [{"donor": "F", "B3LYP-D4_lengths_Å": [1.97, 1.972], "ωB97M-V_bond_orders": [0.56, 0.55]}, {"donor": "O", "B3LYP-D4_lengths_Å": [1.727], "ωB97M-V_bond_orders": [1.71]}, {"donor": "OH", "B3LYP-D4_lengths_Å": [1.965, 1.965], "ωB97M-V_bond_orders": [0.72, 0.72]}], "ωB97M-V_charges_e": {"W": 2.0, "F, on average": -0.62, "O": -0.76, "OH, on average": -0.5}, "ωB97M-V_spin_on_the_centre": 0.94, "most_positive_proton": {"on": "O", "ωB97M-V_charge_e": 0.393, "B3LYP-D4_bond_length_Å": 0.971}, "ωB97M-V_levels_eV": {"highest filled": -7.495, "lowest empty": 0.873}, "ωB97M-V_dipole_D": 3.98, "ωB97M-V_SMD_solvation_energy_kJ_per_mol": -256.8, "B3LYP-D4_zero_point_energy_kJ_per_mol": 87.0, "symmetry_number": 2, "searched": {"relaxations by the learned potential": 264, "constitutions ranked by DFT": 20, "forms that DFT began to relax": 14}, "other_forms": [{"form": "[WOF₂(OH)₂(H₂O)]⁻", "spin": "doublet", "shape": "octahedral", "donors": {"F": 2, "O": 1, "OH": 2, "H₂O": 1}, "free_energy_above_it_with_no_outer_waters_kJ_per_mol": {"ωB97M-V": 1.7, "PBE0-D3(BJ)": 7.5, "r²SCAN-D4": 2.0, "LC-ωPBE-D3(BJ)": 4.6}}], "B3LYP-D4_harmonic_wavenumbers_cm⁻¹": "99 191 195 220 227 245 248 404 410 518 526 576 616 797 810 947 3755 3758", "B3LYP-D4_atoms_Å": "W 0.000 0.000 0.000; F 1.514 1.251 -0.141; F -0.883 -1.763 0.026; O -1.328 1.077 0.243; O 0.399 -0.399 -1.882; O 0.897 -0.594 1.645; H -0.075 -1.171 -2.231; H 0.527 -1.407 2.026", "forms_compared_with_outer_waters": {"about": "Each is from its own search, and as DFT left it. Their free energies are by ωB97M-V and the learned potential's vibrations, and are unsure by about 10 kJ/mol. ", "forms": [{"form": "[WOF₂(OH)₂]⁻", "spin": "doublet", "shape": "trigonal bipyramidal", "donors": {"F": 2, "O": 1, "OH": 2}, "free_energy_kJ_per_mol": 0}, {"form": "[WOF₂(OH)₂(H₂O)]⁻", "spin": "doublet", "shape": "octahedral", "donors": {"F": 2, "O": 1, "OH": 2, "H₂O": 1}, "free_energy_kJ_per_mol": 12}]}, "its_clusters_with_outer_waters": [{"hydrogen_bonds_given_to_the_outer_waters": 2, "hydrogen_bonds_taken_from_them": 7, "ωB97M-V_charge_on_them_e": -0.2, "B3LYP-D4_bonds_to_the_centre_Å": {"F": [1.96, 2.017], "O": [1.73], "OH": [1.947, 1.955]}, "ωB97M-V_chemical_potential_less_that_with_no_outer_waters_kJ_per_mol": 3.9}], "the_first_cluster's_B3LYP-D4_atoms_Å": "W 0.000 0.000 0.000; F 1.682 0.985 -0.207; F -1.341 -1.495 0.186; O -1.116 1.321 0.037; O 0.437 -0.794 -1.732; O 0.746 -0.585 1.701; H -0.092 -1.563 -2.080; H 0.272 -1.267 2.243; O -0.747 -3.010 -2.770; H -1.638 -3.078 -2.356; H -0.190 -3.675 -2.311; O -3.199 -2.860 -1.433; H -2.735 -2.223 -0.859; H -3.272 -3.663 -0.871; O 2.738 -2.429 -1.246; H 2.970 -2.214 -0.311; H 2.023 -1.794 -1.464; O -2.985 1.266 2.314; H -3.056 0.297 2.448; H -2.361 1.352 1.569; O -0.582 -4.083 0.832; H -0.817 -3.177 0.550; H 0.062 -4.379 0.145; O -3.110 -4.971 0.404; H -3.177 -5.914 0.193; H -2.150 -4.791 0.586; O -0.398 -2.561 3.253; H -0.320 -3.270 2.583; H -1.332 -2.263 3.164; O 3.238 -1.716 1.389; H 2.362 -1.290 1.563; H 3.264 -2.483 1.979; O 1.083 -4.565 -1.293; H 1.783 -3.858 -1.265; H 1.531 -5.386 -1.544; O 1.979 0.332 -3.702; H 2.862 -0.041 -3.562; H 1.429 -0.066 -2.985; O -2.883 -1.555 2.484; H -3.579 -2.255 2.423; H -2.449 -1.557 1.609; O -4.685 -3.620 2.200; H -4.777 -4.130 3.019; H -4.155 -4.196 1.597"}, {"species": "[WF₂(OH)₄]²⁻", "spin": "triplet", "spins_tried": ["triplet", "singlet"], "ωB97M-V_⟨S²⟩": 2.006, "coordination_number": 6, "shape": "octahedral", "opposite_each_other": ["F and OH", "F and OH", "OH and OH"], "bonds_to_the_centre": [{"donor": "F", "B3LYP-D4_lengths_Å": [2.041, 2.08], "ωB97M-V_bond_orders": [0.47, 0.42]}, {"donor": "OH", "B3LYP-D4_lengths_Å": [1.996, 2.024, 2.025, 2.08], "ωB97M-V_bond_orders": [0.7, 0.64, 0.64, 0.54]}], "ωB97M-V_charges_e": {"W": 1.77, "F, on average": -0.71, "OH, on average": -0.59}, "ωB97M-V_spin_on_the_centre": 1.83, "most_positive_proton": {"on": "O", "ωB97M-V_charge_e": 0.378, "B3LYP-D4_bond_length_Å": 0.97}, "ωB97M-V_levels_eV": {"highest filled": -6.3, "lowest empty": 0.944}, "ωB97M-V_dipole_D": 6.56, "ωB97M-V_SMD_solvation_energy_kJ_per_mol": -908.0, "B3LYP-D4_zero_point_energy_kJ_per_mol": 141.4, "symmetry_number": 2, "searched": {"relaxations by the learned potential": 528, "constitutions ranked by DFT": 27, "forms that DFT began to relax": 28}, "other_forms": [{"form": "[WO₂F₂]²⁻", "spin": "singlet", "shape": "square planar", "donors": {"F": 2, "O": 2}, "free_energy_above_it_with_no_outer_waters_kJ_per_mol": {"ωB97M-V": 23.0, "PBE0-D3(BJ)": 11.0, "r²SCAN-D4": 5.1, "LC-ωPBE-D3(BJ)": 50.4}}], "B3LYP-D4_harmonic_wavenumbers_cm⁻¹": "118 143 148 155 158 180 188 201 215 269 272 348 415 418 425 463 479 499 588 705 709 731 753 3758 3760 3763 3787", "B3LYP-D4_atoms_Å": "W 0.000 0.000 0.000; F 1.074 -1.735 0.030; F -0.963 -0.540 1.762; O -1.405 -1.040 -1.023; O 1.488 0.789 1.123; O -1.060 1.692 -0.018; O 0.940 0.585 -1.761; H -1.270 -1.037 -1.983; H 2.214 1.161 0.599; H -0.878 2.270 -0.775; H 1.568 -0.081 -2.078", "its_clusters_with_outer_waters": [{"hydrogen_bonds_given_to_the_outer_waters": 3, "hydrogen_bonds_taken_from_them": 9, "ωB97M-V_charge_on_them_e": -0.63, "B3LYP-D4_bonds_to_the_centre_Å": {"F": [2.058, 2.073], "OH": [1.977, 2.017, 2.023, 2.096]}, "ωB97M-V_chemical_potential_less_that_with_no_outer_waters_kJ_per_mol": -35.5}], "the_first_cluster's_B3LYP-D4_atoms_Å": "W 0.000 0.000 0.000; F 1.134 -1.712 0.147; F -0.936 -0.462 1.792; O -1.317 -1.176 -0.975; O 1.465 0.871 1.089; O -1.124 1.622 -0.122; O 0.969 0.488 -1.793; H -1.068 -1.460 -1.882; H 2.224 1.178 0.554; H -0.975 2.170 -0.919; H 1.009 -0.248 -2.423; O -0.591 -2.410 -3.416; H -1.152 -3.178 -3.167; H 0.297 -2.612 -3.041; O -2.224 -4.505 -2.496; H -3.117 -4.451 -2.870; H -2.318 -4.195 -1.557; O -3.340 -0.759 2.814; H -3.212 -1.195 3.670; H -2.428 -0.647 2.443; O 2.371 -0.503 3.254; H 2.230 0.100 3.999; H 2.040 0.000 2.465; O 3.325 1.486 -1.062; H 2.477 1.120 -1.445; H 3.323 2.425 -1.301; O 1.868 -2.775 -2.170; H 2.119 -3.699 -2.021; H 1.636 -2.421 -1.277; O -3.905 -0.443 -1.160; H -2.938 -0.681 -1.123; H -4.181 -0.657 -2.064; O -2.067 2.863 2.050; H -2.332 3.759 1.795; H -1.776 2.428 1.201; O -2.241 -3.500 0.041; H -3.126 -3.216 0.363; H -1.838 -2.646 -0.270; O -0.242 2.690 -2.657; H 0.392 3.416 -2.560; H 0.277 1.863 -2.435; O -4.627 -2.236 0.847; H -4.500 -1.611 0.096; H -4.229 -1.755 1.610; O 0.608 2.694 2.977; H -0.334 2.820 2.734; H 0.942 2.060 2.298"}], "run_times": ["a search by a learned potential (OrbMol-v2, with a cheap continuum), with single points and forces by B3LYP-D4 in C-PCM water in PySCF, 3 runs (11 to 14 atoms): 207 to 301 s each on 8 vCPUs (AMD EPYC, Intel Xeon).", "relaxation of the likeliest forms by B3LYP-D4 in C-PCM water, in PySCF, 6 runs (11 atoms): 268 to 548 s each on 8 vCPUs (AMD EPYC).", "a search by a learned potential (OrbMol-v2, with a cheap continuum and a closed-shell stand-in for the centre), with single points and forces by B3LYP-D4 in C-PCM water in PySCF, 3 runs (11 to 14 atoms): 108 to 195 s each on 8 vCPUs (AMD EPYC, Intel Xeon).", "a search by a learned potential (OrbMol-v2, with a cheap continuum), with single points by B3LYP-D4 in C-PCM water in PySCF (3 atoms): 18 s on 8 vCPUs (AMD EPYC).", "relaxation of the likeliest forms by B3LYP-D4 in C-PCM water, in PySCF (3 atoms): 17 s on 4 vCPUs (AMD EPYC).", "vibrations by B3LYP-D4 in C-PCM water, in PySCF, 4 runs (2 to 8 atoms): 5 to 195 s each on 4 vCPUs (AMD EPYC, Intel Xeon).", "def2-TZVPD single points in PySCF, in four functionals in SMD water, and in ωB97M-V also in C-PCM and a vacuum, 11 runs (2 to 11 atoms): 5 to 455 s each on 4 vCPUs (AMD EPYC, Intel Xeon).", "vibrations by B3LYP-D4 in C-PCM water, in PySCF, 2 runs (11 atoms): 127 to 132 s each on 16 vCPUs (AMD EPYC, Intel Xeon).", "a search of outer waters by a learned potential (OrbMol-v2, with a cheap continuum), 3 runs (44 to 47 atoms): 457 to 941 s each on 32 vCPUs (AMD EPYC).", "relaxation with outer waters by B3LYP-D4 in C-PCM water, in PySCF, 6 runs (44 to 47 atoms): 974 to 1,716 s each on 16 vCPUs (AMD EPYC, Intel Xeon).", "a search of outer waters by a learned potential (OrbMol-v2, with a cheap continuum), with a closed-shell stand-in for the centre, 3 runs (44 to 47 atoms): 818 to 1,325 s each on 32 vCPUs (AMD EPYC, Intel Xeon).", "def2-TZVPD single points in PySCF, in three functionals in SMD water, 3 runs (44 to 47 atoms): 1,096 to 1,677 s each on 16 vCPUs (AMD EPYC).", "vibrations with outer waters by B3LYP-D4 in C-PCM water, in PySCF, 4 runs (44 to 47 atoms): 1,658 to 2,431 s each on 32 vCPUs (AMD EPYC, Intel Xeon).", "relaxation by B3LYP-D4 in C-PCM water, in PySCF (2 atoms): 17 s on 4 vCPUs (AMD EPYC)."]}